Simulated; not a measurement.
{"formula": "MoCoB3", "space_group": "Cmcm", "property": "electric field gradients and quadrupole couplings", "method": {"name": "r²SCAN", "program": "dft", "known_error": "In our tests on 74 crystals, 83 quadrupole couplings of various elements lay typically 10% from the measured ones, and within 25% four times in five, though small ones can be far off."}, "notes": ["The gradients are for atoms at rest. Vzz is the tensor's principal value of largest size. A coupling is the size of eQVzz/h, for the isotope's tabulated quadrupole moment Q (Stone, IAEA, INDC(NDS)-0833, 2021). A site's number counts its element's sites in the structure's order.", "The remaining notes are on the crystal's structure and ground state.", "r²SCAN puts the magnetic metals Cr, Fe and Co too low in energy beside many of their compounds, so one that has been made can seem unstable, most of all where that element is among its competing phases."], "caution": "Some of these results are doubtful; see the notes after them.", "structure": {"cell": {"a": 3.092, "b": 17.69, "c": 3.036}, "sites": [["Mo", "4c", 0, 0.0746, 0.25], ["Co", "4c", 0, 0.7953, 0.25], ["B", "4c", 0, 0.3706, 0.25], ["B", "4c", 0, 0.4742, 0.25], ["B", "4c", 0, 0.6825, 0.25]], "relaxed_in": "r²SCAN", "starting_structure": "a calculated one from the Alexandria database"}, "values": {"sites": {"Mo": {"Vzz_1e21_V_per_m2": 3.81, "asymmetry": 0.32, "isotope": "95Mo", "quadrupole_coupling_size_MHz": 2.03, "highest_NQR_line_MHz": 0.596}, "Co": {"Vzz_1e21_V_per_m2": 3.35, "asymmetry": 0.07, "isotope": "59Co", "quadrupole_coupling_size_MHz": 34.0, "highest_NQR_line_MHz": 7.28}, "B1": {"Vzz_1e21_V_per_m2": 0.19, "asymmetry": 0.8, "Vzz_axis": "along b (towards a neighbouring B)", "isotope": "11B", "quadrupole_coupling_size_MHz": 0.187, "highest_NQR_line_MHz": 0.103}, "B2": {"Vzz_1e21_V_per_m2": 0.07, "asymmetry": 0.88, "Vzz_axis": "along b (towards a neighbouring B)", "isotope": "11B", "quadrupole_coupling_size_MHz": 0.069, "highest_NQR_line_MHz": 0.039}, "B3": {"Vzz_1e21_V_per_m2": 0.34, "asymmetry": 0.05, "Vzz_axis": "along a", "isotope": "11B", "quadrupole_coupling_size_MHz": 0.332, "highest_NQR_line_MHz": 0.166}}}, "ground_state": {"method": "r²SCAN", "program": "dft", "energy_above_hull_meV_per_atom": 71, "magnetic_order": "none"}, "notes_on_the_results": {"notes": ["By Löwdin's projections, B1's p orbital along the axis of Vzz holds 0.85 electrons, and the two across it 0.90 each on average; B2's p orbital along the axis of Vzz holds 0.84 electrons, and the two across it 0.87 each on average; B3's p orbital along the axis of Vzz holds 0.88 electrons, and the two across it 0.88 each on average. These counts move charge from anions to cations, so they compare only between sites with like neighbours, and to about 0.03 electron. In our tests an imbalance of under 0.2 electron followed the gradient poorly.", "At Mo and Co, a coarser mesh of k-points may change the gradient by up to a quarter, or by 0.04 × 10²¹ V/m² where it is small.", "Where the asymmetry is near 1, Vzz's sign and axis say little."]}, "run_times": {"this_property": ["r²SCAN single point with electric field gradients, 2 runs (10 atoms): 14 s (2,448 k-points) and 18 s (5,040 k-points) on 16 vCPUs (AMD EPYC).", "r²SCAN single point (10 atoms, 1,056 k-points): 21 s on 4 vCPUs (AMD EPYC).", "Together these used 9.9 vCPU-minutes."]}}